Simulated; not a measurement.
{"formula": "MnPuI6", "space_group": "P-31m", "property": "electric field gradients and quadrupole couplings", "method": {"name": "r²SCAN+U+rVV10 (U = 1.7 eV on Mn)", "program": "dft", "known_error": "In our tests on 74 crystals, none a known magnet or with a U, 83 quadrupole couplings lay typically 10% from the measured ones, but small ones can be far off, and in four salts with nearly degenerate d orbitals Fe's Mössbauer splittings were mostly 1.6 to 3 times too large."}, "notes": ["The gradients are for atoms at rest. Vzz is the tensor's principal value of largest size. A coupling is the size of eQVzz/h, for the isotope's tabulated quadrupole moment Q (Stone, IAEA, INDC(NDS)-0833, 2021).", "Spin–orbit coupling is left out, which can move the gradients at and beside Pu and I. In our tests it moved some heavy elements' by next to nothing, and Bi's in Bi₂Se₃ by over half.", "The gradients are those of the magnetic state, whose order, uneven filling of the orbitals or slight distortion can give a site a gradient or an asymmetry that the structure's symmetry forbids. Where it makes a site's atoms differ, the largest is given. An NQR line leaves out the hyperfine field of that order, which would split it.", "The remaining notes are on the crystal's structure and ground state.", "A partly filled 5f shell has several states in r²SCAN, and a calculation can end in one that is up to 0.1 eV per atom above the lowest, with another gap and another ranking of the magnetic orders.", "r²SCAN puts the filled 5f levels of plutonium too high and the empty ones too low, so the real gap may be much wider than r²SCAN's, as it was by 1.5 to 2 eV in our tests of three dioxides.", "r²SCAN+U+rVV10 can choose the wrong magnetic order, or give one to a crystal that really has none."], "caution": "Some of these results are doubtful; see the notes after them.", "values": {"sites": {"Mn": {"Vzz_1e21_V_per_m2": -0.57, "asymmetry": 0.0, "isotope": "55Mn", "quadrupole_coupling_size_MHz": 4.55, "highest_NQR_line_MHz": 1.37}, "Pu": {"Vzz_1e21_V_per_m2": null}, "I": {"Vzz_1e21_V_per_m2": -23.9, "asymmetry": 0.98, "isotope": "127I", "quadrupole_coupling_size_MHz": 398, "highest_NQR_line_MHz": 106}}}, "structure": {"cell": {"a": 7.2, "c": 7.199}, "sites": [["Mn", "1a", 0, 0, 0], ["Pu", "1b", 0, 0, 0.5], ["I", "6k", 0.325, 0, 0.2398]], "relaxed_in": "r²SCAN+U+rVV10 (U = 1.7 eV on Mn)", "starting_structure": "a calculated one from the Alexandria database"}, "ground_state": {"method": "r²SCAN+U+rVV10", "program": "dft", "energy_above_hull_meV_per_atom": 40, "magnetic_order": "antiferromagnetic", "kind_of_order_is_decided_in_this_method": false}, "notes_on_the_results": {"notes": ["In 10²¹ V/m², Vzz comes out as −25.9 (asymmetry 0.00) at Pu. That isn't given as a value, since the f shell may be partly filled, and this calculation can't be relied on for which of its orbitals are filled.", "By Löwdin's projections, I's p orbital along the axis of Vzz holds 1.84 electrons, and the two across it 1.70 each on average. These counts move charge from anions to cations, so they compare only between sites with like neighbours, and to about 0.03 electron. In our tests an imbalance of under 0.2 electron followed the gradient poorly.", "Where the asymmetry is near 1, Vzz's sign and axis say little.", "The remaining notes are on the crystal's structure and ground state.", "The crystal's relaxation moved far from the starting structure.", "The crystal's relaxation began in space group C2/m with 8 atoms in the primitive cell, and ended within 0.03 Å of the higher symmetry of space group P-31m.", "The ground state's moments on plutonium are the spins alone, without the orbital moments that spin–orbit coupling brings. The real moments on plutonium, and their order, may be quite different, or they may vanish.", "The magnetic order is undecided, since the lowest states are too close to rank with confidence.", "The electrons with a U may settle in several states, and this is the lowest that a search found in this cell.", "The ground state's band edges weren't searched for again with spin–orbit coupling, so its gap with that may be too wide."]}, "run_times": {"this_property": ["r²SCAN+U+rVV10 single point with electric field gradients (16 atoms, 80 k-points, spin-polarised): 56 s on 16 vCPUs (AMD EPYC).", "r²SCAN+U+rVV10 single point (16 atoms, 80 k-points, spin-polarised): 79 s on 16 vCPUs (AMD EPYC).", "Together these used 36 vCPU-minutes."]}}